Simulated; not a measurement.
{"formula": "Ta4AuC2P", "space_group": "P-6m2", "property": "electric field gradients and quadrupole couplings", "method": {"name": "r²SCAN", "program": "dft", "known_error": "These runs use's own PAW data, which differ from the ground state's."}, "notes": ["The gradients are for atoms at rest. Vzz is the tensor's principal value of largest size. A coupling is the size of eQVzz/h, for the isotope's tabulated quadrupole moment Q (Stone, IAEA, INDC(NDS)-0833, 2021). A site's number counts its element's sites in the structure's order.", "Spin–orbit coupling is left out, which can move the gradients at and beside Ta and Au. In our tests it moved some heavy elements' by next to nothing, and Bi's in Bi₂Se₃ by over half."], "caution": "Some of these results are doubtful; see the notes after them.", "structure": {"cell": {"a": 3.235, "c": 12.474}, "sites": [["Ta", "2g", 0, 0, 0.362], ["Ta", "2h", "1/3", "2/3", 0.1757], ["Au", "1a", 0, 0, 0], ["C", "2i", "2/3", "1/3", 0.2641], ["P", "1d", "1/3", "2/3", 0.5]], "relaxed_in": "r²SCAN", "starting_structure": "a calculated one from the Open Quantum Materials Database"}, "values": {"sites": {"Ta1": {"Vzz_1e21_V_per_m2": -2.85, "asymmetry": 0.0, "isotope": "181Ta", "quadrupole_coupling_size_MHz": 218, "highest_NQR_line_MHz": 46.8}, "Ta2": {"Vzz_1e21_V_per_m2": 5.58, "asymmetry": 0.0, "isotope": "181Ta", "quadrupole_coupling_size_MHz": 427, "highest_NQR_line_MHz": 91.6}, "Au": {"Vzz_1e21_V_per_m2": -39.9, "asymmetry": 0.0, "Vzz_axis": "along c", "isotope": "197Au", "quadrupole_coupling_size_MHz": 528, "highest_NQR_line_MHz": 264}, "C": {"Vzz_1e21_V_per_m2": 0.17, "asymmetry": 0.0}, "P": {"Vzz_1e21_V_per_m2": -0.18, "asymmetry": 0.0}}}, "ground_state": {"method": "r²SCAN", "program": "dft", "energy_above_hull_meV_per_atom": 36, "magnetic_order": "none"}, "notes_on_the_results": {"notes": ["By Löwdin's projections in the DFT code, Au's d orbitals hold 9.53 electrons, and dxy + dx²−y² − (dxz + dyz)/2 − dz² is +0.09, with z along the axis of Vzz. These counts move charge from anions to cations, so they compare only between sites with like neighbours, and to about 0.03 electron. A positive imbalance makes Vzz more positive, but uneven p orbitals, which aren't counted, often outweigh it.", "The gradient at Au is less sure than the known error says. Those of linear gold(I) were 11 to 38% too small, and those of square-planar gold(III) up to 1.9 mm/s off, most of all where the measured one is near zero.", "At Ta1, Ta2, C and P, a coarser mesh of k-points may change the gradient by up to a quarter, or by 0.04 × 10²¹ V/m² where it is small."]}, "run_times": {"this_property": ["r²SCAN single point with electric field gradients (8 atoms, 4,375 k-points): 83 s on 4 vCPUs (Intel Xeon).", "r²SCAN single point with electric field gradients on a coarser k-mesh as a check (8 atoms, 2,000 k-points): 46 s on 4 vCPUs (Intel Xeon).", "r²SCAN single point (8 atoms, 900 k-points): 24 s on 4 vCPUs (AMD EPYC).", "Together these used 10 vCPU-minutes."]}}